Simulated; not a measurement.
{"formula": "TmYH2Br4", "space_group": "P-6m2", "property": "refractive index and optical absorption", "method": {"name": "r²SCAN+rVV10 by independent particles, moved to HSE06's gap, without excitons, local fields, phonons or spin–orbit coupling", "program": "our DFT code", "known_error": "We have no test with 4f electrons held in the core, and in our tests on 54 other crystals with direct gaps over 1.2 eV, it missed the refractive index measured below the gap by 3% on average."}, "notes": ["Local fields would lower the index and the absorption most for light polarised perpendicular to its layers. In our tests on four layered semiconductors, that index less the one within the layers was 0.2 to 0.6 too high, so a large birefringence may be half the real one, and a small one many times too small or of the wrong sign. The 4f electrons of Tm are held in the core, so every transition from or to them is missing, and the real crystal can absorb light below these onsets.", "The onsets rest on HSE06's gap, which is too narrow in such halides, and leave out excitons, which lower a real edge and so take back part of that error. In our tests on five, that gap lay from 1.5 eV under the measured edge of absorption to 0.3 above it.", "Coordinates of k are in the reciprocal axes of the conventional cell.", "The remaining notes are on the crystal's structure and ground state.", "Tm is calculated as trivalent, with its 4f electrons held in the core, so their moment and levels are left out. Its PAW file is pslibrary's, regenerated with an added f projector that was set by agreement with VASP.", "Tm's empty 4f level may really lie below the conduction band, and narrow the gap.", "The gap in r²SCAN+rVV10 is usually too narrow, unless a real 4f level lies inside it."], "structure": {"cell": {"a": 3.777, "c": 13.974}, "sites": [["Tm", "1a", 0, 0, 0], ["Y", "1b", 0, 0, 0.5], ["H", "1c", "1/3", "2/3", 0], ["H", "1f", "2/3", "1/3", 0.5], ["Br", "2h", "1/3", "2/3", 0.3624], ["Br", "2i", "2/3", "1/3", 0.1343]], "relaxed_in": "r²SCAN+rVV10", "starting_structure": "a calculated one from the Open Quantum Materials Database"}, "values": {"refractive_index_at_long_wavelengths": 2.08, "electronic_permittivity": 4.34, "refractive_index_at_589_nm": 2.14, "refractive_index_at_589_nm_by_polarisation": {"across c": 2.17, "along c": 2.09}, "birefringence_at_long_wavelengths": 0.066, "birefringence_at_589_nm": 0.079, "abbe_number": 26, "onset_of_direct_absorption_at_1_per_μm_eV": 4.67, "onset_above_band_gap_eV": 0.1, "onset_of_direct_absorption_at_10_per_μm_eV": 4.98, "direct_absorption_at_589_nm_per_μm": 0, "efficiency_of_an_ideal_solar_cell_0.5_μm_thick_by_direct_absorption_percent": 0.0}, "ground_state": {"method": "r²SCAN+rVV10", "program": "our DFT code", "energy_above_hull_meV_per_atom": 2, "magnetic_order_without_4f_moments": "none"}, "notes_on_the_results": {"notes": ["Every transition is moved up by 0.56 eV, which makes the least direct gap 4.67 eV, as in HSE06. The band gap in HSE06 is 4.56 eV, and without phonons nothing is absorbed between the two.", "The transition across r²SCAN+rVV10's least direct gap, at a point near k = (0.06, 0, 0), is weak: its Kane energy 2|p|²/m is 0.54 eV, as a mean over polarisations (0.81 across c and 0.00 along c). The first transition at that point whose mean Kane energy is 1 eV or more lies 0.07 eV higher.", "The polarisations' onsets lie close together: their spread, from where one reaches 1 per μm to where all do, is 0.06 eV.", "Up to 12 eV, the mean ε₂, smoothed by 0.1 eV, has peaks of 2.9 at 5.2 eV and 8.0 at 8.2 eV."]}, "run_times": {"this_property": ["Our DFT code, HSE06 single point with band energies (8 atoms, 50 k-points, bands at 2 k-points): 48 s on 16 vCPUs (Intel Xeon).", "Our DFT code, r²SCAN+rVV10 single point with independent-particle optics (8 atoms, 128 k-points, 70 bands, k·p interpolation between the k-points): 38 s on 4 vCPUs (Intel Xeon).", "Our DFT code, r²SCAN+rVV10 single point with independent-particle optics (8 atoms, 128 k-points, 1 k-point for the optics, 28 empty bands): 21 s on 4 vCPUs (Intel Xeon).", "Together these used 17 vCPU-minutes."]}}